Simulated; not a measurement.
{"formula": "SrNi2Sn2", "space_group": "P4/nmm", "property": "Bader charges", "method": {"name": "r²SCAN, with Bader's analysis of the density", "program": "our DFT code", "known_error": "In our tests on over 100 crystals, our DFT code's and VASP's mean charges of an element differed by 0.01 e in the median, and by about 0.3 e at most, in perchlorates, where our DFT code's match a calculation with all the electrons."}, "notes": ["Sites are numbered by element in the order of the structure's list, and are given only where an element's atoms differ by 0.05 e or more.", "A Bader charge is not an oxidation state: in a salt it's usually smaller, and in an alloy it also counts how the atoms share the space.", "Our own script averages the atoms' charges, and gives any maximum of the density on a bond between two like atoms of a non-metal or metalloid to those atoms.", "Electrons between the atoms, as in an electride, count as an atom's unless the density has a maximum there.", "The values leave out spin–orbit coupling."], "values": {"mean_charges_e": {"Sr": 1.38, "Ni": -0.55, "Sn": -0.14}, "charges_of_unlike_sites_e": {"Ni1": -0.46, "Ni2": -0.64, "Sn1": -0.07, "Sn2": -0.21}, "mean_basin_volumes_Å3": {"Sr": 18.6, "Ni": 17.8, "Sn": 24.7}}, "structure": {"origin_choice": 2, "cell": {"a": 4.483, "c": 10.31}, "sites": [["Sr", "2c", 0.25, 0.25, 0.2426], ["Ni", "2a", 0.75, 0.25, 0], ["Ni", "2c", 0.25, 0.25, 0.6279], ["Sn", "2b", 0.75, 0.25, 0.5], ["Sn", "2c", 0.25, 0.25, 0.8807]], "relaxed_in": "r²SCAN", "starting_structure": "a calculated one from the Open Quantum Materials Database"}, "ground_state": {"method": "r²SCAN", "program": "our DFT code", "energy_above_hull_meV_per_atom": 22, "magnetic_order": "none"}, "run_times": {"this_property": ["Our DFT code, r²SCAN single point with Bader charges (10 atoms, 432 k-points): 32 s on 4 vCPUs (AMD EPYC)."]}}